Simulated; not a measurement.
{"formula": "C8H8Cu3I3N6S", "space_group": "P-1", "property": "refractive index and optical absorption", "method": {"name": "r²SCAN+rVV10 by independent particles, moved to HSE06's gap, without excitons, local fields, phonons or spin–orbit coupling", "program": "dft", "known_error": "In our tests on 54 crystals with direct gaps over 1.2 eV, it missed the refractive index measured below the gap by 3% on average, while Abbe numbers were about a quarter too high, and absorption near the edge was often only half the measured."}, "notes": ["Local fields would lower the index and the absorption most for light polarised perpendicular to its layers. In our tests on four layered semiconductors, that index less the one within the layers was 0.2 to 0.6 too high, so a large birefringence may be half the real one, and a small one many times too small or of the wrong sign. If p, d or f levels of I form a band edge, spin–orbit coupling mixes them, which can brighten a weak or forbidden transition, though not one that parity forbids, and can shrink the spread between polarisations.", "The onsets share the error of HSE06's gap. In our tests on 80 compounds of Cu or Ag, HSE06 missed the measured gap by 0.35 eV on average, and was usually too narrow.", "Coordinates of k are in the reciprocal axes of the conventional cell.", "The remaining notes are on the crystal's structure and ground state.", "r²SCAN binds monovalent Cu in halides too weakly against divalent Cu and the metal, by 0.3 to 0.5 eV for each Cu atom in our tests against measurement. So it makes the real CuCl, CuBr and CuI unstable, and halides with less Cu too stable.", "r²SCAN+rVV10 puts Cu's and Ag's filled d levels too high, so such a compound's gap is typically 0.6 to 1.1 eV too narrow, and can close."], "caution": "Some of these results are doubtful; see the notes after them.", "values": {"refractive_index_at_long_wavelengths": 1.97, "electronic_permittivity": 3.9, "refractive_index_at_589_nm": 2.04, "refractive_index_at_589_nm_by_polarisation": {"at 41° from a": 1.88, "at 47° from c": 2.07, "at 38° from b": 2.15}, "birefringence_at_long_wavelengths": 0.239, "birefringence_at_589_nm": 0.267, "abbe_number": 20, "onset_of_direct_absorption_at_1_per_μm_eV": 3.38, "onset_above_band_gap_eV": 0.08, "onset_of_direct_absorption_at_10_per_μm_eV": 4.37, "direct_absorption_at_589_nm_per_μm": 0, "efficiency_of_an_ideal_solar_cell_0.5_μm_thick_by_direct_absorption_percent": 1.7}, "structure": {"cell": {"a": 7.045, "b": 10.716, "c": 12.272, "alpha": 113.8, "beta": 99.42, "gamma": 102.15}, "sites": [["Cu", "2i", 0.0947, 0.307, 0.06], ["Cu", "2i", 0.2617, 0.734, 0.0654], ["Cu", "2i", 0.3207, 0.4835, 0.9298], ["C", "2i", 0.1324, 0.2077, 0.5029], ["C", "2i", 0.1723, 0.6849, 0.4538], ["C", "2i", 0.2863, 0.1008, 0.1078], ["C", "2i", 0.3241, 0.8295, 0.4952], ["C", "2i", 0.3246, 0.3147, 0.2805], ["C", "2i", 0.388, 0.0609, 0.191], ["C", "2i", 0.447, 0.0286, 0.7133], ["C", "2i", 0.4601, 0.1623, 0.3148], ["N", "2i", 0.2098, 0.1332, 0.5273], ["N", "2i", 0.2272, 0.0204, 0.9856], ["N", "2i", 0.251, 0.2294, 0.1573], ["N", "2i", 0.4333, 0.8965, 0.6258], ["N", "2i", 0.4446, 0.94, 0.1751], ["N", "2i", 0.4322, 0.291, 0.3647], ["H", "2i", 0.0967, 0.6372, 0.3551], ["H", "2i", 0.1709, 0.0605, 0.93], ["H", "2i", 0.2455, 0.6124, 0.4723], ["H", "2i", 0.2519, 0.9038, 0.4798], ["H", "2i", 0.256, 0.9258, 0.9475], ["H", "2i", 0.2909, 0.4155, 0.3131], ["H", "2i", 0.3775, 0.0985, 0.6898], ["H", "2i", 0.4331, 0.813, 0.4408], ["S", "2i", 0.0207, 0.312, 0.4628], ["I", "2i", 0.0482, 0.2227, 0.8272], ["I", "2i", 0.1962, 0.6391, 0.8298], ["I", "2i", 0.3829, 0.5788, 0.1678]], "relaxed_in": "r²SCAN+rVV10", "starting_structure": "a measured one from the Crystallography Open Database"}, "ground_state": {"method": "r²SCAN+rVV10", "program": "dft", "energy_above_hull_meV_per_atom": 205, "magnetic_order": "none"}, "notes_on_the_results": {"notes": ["Every transition is moved up by 1.09 eV, which makes the least direct gap 3.34 eV, as in HSE06. The band gap in HSE06 is 3.30 eV, and without phonons nothing is absorbed between the two.", "The transition across r²SCAN+rVV10's least direct gap, at the zone-boundary point k = (0, 0.5, −0.5), is forbidden or nearly so: its Kane energy 2|p|²/m is under 0.01 eV. The first transition at that point whose mean Kane energy is 1 eV or more lies 1.97 eV higher.", "Some polarisation reaches 1 per μm at 3.35 eV, and at 3.56 eV all of them do, a spread of 0.20 eV. The first polarisation lies at 24° from a and the last at 58° from b, 87° apart.", "Up to 10 eV, the mean ε₂, smoothed by 0.1 eV, has peaks of 3.8 at 5.3 eV, 4.9 at 7.1 eV and 5.5 at 8.3 eV.", "Spin–orbit coupling, which is left out, narrows the least direct gap by 0.11 eV, and may move the onsets by as much."]}, "run_times": {"this_property": ["HSE06 single point with band energies (58 atoms, 12 k-points, bands at 7 k-points): 68 s on 32 vCPUs (Intel Xeon).", "r²SCAN+rVV10 single point with independent-particle optics (58 atoms, 36 k-points, 355 bands, k·p interpolation between the k-points): 1.9 min on 16 vCPUs (Intel Xeon).", "r²SCAN+rVV10 single point with independent-particle optics (58 atoms, 36 k-points, 1 k-point for the optics, 81 empty bands): 1.9 min on 16 vCPUs (Intel Xeon).", "Together these used 97 vCPU-minutes."]}}